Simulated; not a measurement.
{"film": "Ti5Si3", "face": "Ti₅Si₃(0001)", "precursor": "Ti(CH3CH(CH3)O)4", "co_reactants": ["Si2H6"], "about": "A calculated cycle of thermal atomic layer deposition (ALD), in growth on one face of the film itself, so it says nothing of nucleation on another material. Its values are calculated, and use a measurement only where they say so. The precursor and the process may never have been tried, and volatility wasn't calculated. * marks an adsorbed species, (g) a gas and (s) a solid. Formulas show which atoms are joined, and no multiple bonds.", "caveat": "In rev-vdW-DF2's tests of this slab with Cl, CO and an adatom, a finer k-mesh than the energies' moved an energy of adsorption by up to 0.005 eV (0.2%), and more held layers by 0.08 eV (3.8%), where the percentages are of those energies' mean size. The moments lie in the slab's held underside, and the calculated crystal has none. They vary by a few μB a cell with the method and the k-mesh, at little cost in energy. r²SCAN+rVV10 would make the clean slab a stronger magnet, and 10 meV an atom lower than without spin, but that state isn't used.", "series": ["Thermal ALD on Ti₅Si₃(0001) with Si2H6, in which the metal's precursor changes", "Thermal ALD on Ti₅Si₃(0001) from Ti(CH3CH(CH3)O)4, in which the co-reactant changes", "Thermal ALD from Ti(CH3CH(CH3)O)4 and Si2H6, in which the film or its face changes"], "conditions": "Ti(CH3CH(CH3)O)4 at 10 Pa for 2 s, then Si2H6 at 100 Pa for 10 s, each followed by 5 s in vacuum.", "method": {"slab": "The slab was cut from the crystal at rev-vdW-DF2's lattice (a = 7.444, c = 5.105 Å), and is 7.7 Å thick, with its lowest 53% of atoms held and Si and Ti outermost. In rev-vdW-DF2 it had the lowest surface energy of 13 endings of 3 low-index faces that aren't polar, each in its smallest cell, at chemical potentials midway between those of the film's equilibria with its two neighbouring solids. It's a magnet in rev-vdW-DF2, with up to 0.3 μB on an atom, and the learned potentials that proposed its structures take no spin.", "dft": "Plane-wave PAW DFT in our DFT code. Each adsorbed fragment and each step was calculated alone on a slab about 11 to 14 Å wide. Learned potentials proposed poses and paths, and rev-vdW-DF2 gave the structures and the adsorbates' harmonic vibrations. r²SCAN+rVV10, optB88-vdW and RPBE are single points on those. optB88-vdW is close kin to rev-vdW-DF2, so their agreement shows little. RPBE has no dispersion, and can leave a molecule unbound on those structures, which acts as a false barrier to its landing, so its kinetics means little for bulky precursors. r²SCAN+rVV10 would make this slab a magnet, so for states with a moment it ran without spin, and rev-vdW-DF2's change with spin was added. ", "network": "The steps were listed by rule: the loss of each ligand, the scissions of small fragments, chosen transfers of H and of ligands, and the ways to volatile products. A step outside that list may be faster. A metal complex or silane that any of our cycles doses is taken only in the pose in which it lands, even where a step makes it on the face. Some have a form that is lower by 0.2 to about 2 eV, so such a step can be far too slow. A larger ligand breaks down only by the one or two routes that a rough search with the learned potential PET-MAD found easiest, and takes H in one order. That choice matters: for one Ru precursor, adding other cycles' carbon fragments cut the growth 7 to 600 times, and the precursor's own deposition thousands of times.", "rates": "Harmonic transition-state theory, on the adsorbates' own modes less a saddle's lowest, with those under 50 cm⁻¹ raised to that, and ideal gases with their full entropy. There's no tunnelling, and equivalent paths count once. Diffusion and a molecule's landing in its adsorbed state are assumed to have no barrier. An atom joins or leaves a solid, with no barrier, as a bare adatom. On a flat face a lone one usually lies well above the solid, so the last ligand may leave more easily at a real step or island. A metal atom can also do so with one of the face's O, as at a kink, and in a further run with one halogen. Either can give etching, which may or may not be real. Where DFT's layers of a compound film's own elements, or of Al or Zn, gather into islands, atoms also pass straight between those and the solids, which can speed etching as well as growth, though a step's values are a lone adatom's. Other atoms first have to leave theirs.", "simulation": "Our own mean-field rate equations, with 15 sites a nm² and nothing fitted to measurements, ran from the clean face for up to 100 cycles. Residues can go on building up for thousands, so even a growth that isn't marked as still changing may later fall, or stop. By-products never return, one with a metal, Si or B but no C or H leaves no faster than its vapour pressure in that functional allows (where it isn't also a reactant, and the calculated solids and 100 Pa of O2 can make it up; RPBE's is often many powers of ten above the others', and can give false etching), and the face keeps its structure. In a cycle, residues stay on top and block the face, and a solid that their chemical potentials favour is only noted. The precursor was also run by itself, on the steps that all its cycles on this face share, and once more with its metal's carbides, nitrides, oxides and phosphides free to grow and one atomic layer of the film within reach. Any carbon of its own can also become graphite, with no barrier, in a third such run, and in no other. In those three its own O, and its N except on a nitride, are crowded as its other fragments are. No other solid has a surface of its own, so the model can miss the growth of an oxide that ends a real window. The cycles ended sooner only where they repeated exactly, or were very slow to integrate. Any others are marked as still changing if their deposit varied by over 5% plus 0.005 atoms a nm² in the last 30, unless they swing. A swing's mean can depend on the time steps. The metal and each calculated compound of the film's two elements can grow, with no barrier to nucleation or to mixing, though a bare metal atom reaches a compound only through its pure solid, and one atomic layer of the earlier film can react in each cycle, or in the whole of a reactant's run by itself. Many windows rest on that depth. Si or B that nothing takes up stays adsorbed, so its dose limits itself by assumption. Bare foreign adatoms that are under 1e-20 a site name no solid, unless the face also holds islands of them, or bare carbon chains.", "crowding": "A fragment's binding weakens as in DFT's layers of it, or of one with the same two or more atoms other than H, and steeply beyond the densest, which a small cell can make too sharp for a large ligand. Any other, and NH3, is raised by the layer's spreading pressure times its van der Waals footprint, and if it's volatile by at most its binding. Any attraction in DFT's layers is left out, unless single atoms gather into islands. A gas with a calculated vapour pressure counts as volatile above 1e-4 Pa, a sharp switch that can itself start or stop the growth. Only this cycle's own layers lend their curves, so another cycle on this face may crowd the same fragment differently. A molecule that may lie on top of the layer takes almost no room, so one that evaporates slowly can pile up past a layer. A metal complex's saddle is raised as its reactants are, and any other by the mean of its two sides. There are no hydrogen bonds between unlike species, so NH3 and H2O are hindered too much. In 5678 of our rev-vdW-DF2 calculations of a fragment or a saddle in a layer of another, made after this rule was chosen, the mean rise was 0.52 eV, and 0.80 eV by this rule, whose mean error was 0.50 eV (77% of the rises' mean size). 40% of those layers were of O, CO, Cl or F, and 75% on pure metals. A full layer can jam, since a step's products need their whole size in it, which can give a false lack of growth. Growth can be very sensitive to those sizes: making one residue 7% smaller cut one cycle's a hundredfold, and giving fragments that differ only in H their own sizes, in place of one, moved some onsets by over 200 K, in several functionals alike. The model also assumes that H crowds only H, that bare metal atoms crowd only each other, that a co-reactant's own O, N, halogen, Si, B, Al or Zn species crowd only each other (but for O beside a halide or oxide precursor), and that all the rest crowd each other. In DFT's layers those groups do crowd each other. The assumption stands in for a real layer's defects and for reactions on top of it, so the groups' amounts can add up to more than a real face holds. One further run has a single group. Where a layer was calculated in two cells, and its lone fragment binds more strongly in the wider one than in the narrower, that gain is left out, as is any smaller repulsion."}, "checks_against_measurements": ["This model missed our pass mark against published processes (70% of each outcome right, and temperatures within 50 K, better than guessing their median and 75% in order). So did an earlier version, whose cases guided its changes. It ran at its own doses, on flat faces, and is fitted to no case, but wasn't built blind to any. Growth counted, self-limited or not, at any temperature that the paper tried, unless one foreign solid stayed favoured. The figures are rev-vdW-DF2's. Its new cases are too few for a pass. Of 6 processes that grew the metal, it grew it in 3, but all of those are just old cases with one more dose. In 6 that grew an oxide or a nitride, it grew no metal, but nothing else either. For 7 precursors, its temperatures of decomposition were a mean 219 K from the published ones (42% of the absolute temperature; +162 K with its sign), or 120 K (23%; +40 K) if their carbon can become graphite, against 85 K for guessing their median. Many of the published ones are only upper bounds, and one is disputed. On the old cases, which are no test of the changes, it grew the metal in 19 of the 24 that did (RPBE in 4, and rev-vdW-DF2 in 2 if every adsorbate crowds every other), and wrongly in 3 of the 11 that didn't. It was off by 78 K (16%; +58 K) in 18 lowest reported temperatures of growth, against 47 K for guessing, and by 267 K (50%; +255 K) in 8 of decomposition, or 126 K (24%; +37 K) with graphite, against 86 K. Temperatures outside 50 to 650 °C count as those ends, and without graphite 9 of the 15 precursors didn't decompose below 650 °C. Most of the processes that grew the metal burn the ligands of Ru, Rh or Ir, and none confirms the model's growth from a chloride, or of a silicide or an aluminide.", "The model also missed our pass mark on published processes for Co, Cu, Ni, Pt, W and four nitrides, with no silicide or aluminide among them. They were listed beforehand, but the model was then changed after runs on closely related cycles, and a few weren't calculated. In rev-vdW-DF2 it grew the metal in 13 of 15 that did (7 if every adsorbate crowds every other, and 4 in RPBE), though two of those were only a Cu precursor's own decomposition. The count stayed at 13 until more of nitrogen's steps were added, which made it 14, but that came after these results had been seen, so the gain is no test. It grew the metal in just 2 of 12 more that had been set aside as poorer tests. It grew a conducting nitride in 2 of 10 that did, and only from 450 °C. Of 28 that gave an oxide, another nitride or nothing, it wrongly grew the conductor in 11 (4 with that crowding), and nothing in 14. With O₂ or O₃ as the only co-reactant, all 12 processes of Co, Cu, Ni and W really gave oxides, but it gave the metal in 7. It was off by a mean 122 K (23% of the absolute temperature; +89 K with its sign) in 11 lowest reported temperatures of growth, most of all on the nitrides, against 79 K for guessing their median. In 11 temperatures of decomposition, many only bounds and none on Cu or Ni, it was off by 264 K (51%; +264 K), or 135 K (26%; +84 K) with graphite, against 66 K. Those figures count as 650 °C the 2 that didn't grow below that, and the 7 that didn't decompose (1 with graphite).", "Against the tabulated enthalpies of 26 whole reactions of 12 precursors (halides, carbonyls and RuO₄), for each molecule of precursor, the mean absolute error was 1.57 eV (47% of the mean size) in rev-vdW-DF2, 1.59 (47%) in r²SCAN+rVV10, 1.94 (57%) in optB88-vdW and 1.76 (52%) in RPBE. Every one was too far uphill in every method, so the methods' spread doesn't show this error. VASP repeated three of them in all but RPBE, and was a further 0.05 to 0.36 eV uphill (2% to 13% of the error). In rev-vdW-DF2, 93 differences between them of over 0.3 eV (5.1 on average) were 15% off, and 95% had the right sign. So rev-vdW-DF2 missed our pass mark (0.5 eV and 15%). For 3 that burn two precursors' ligands, the mean absolute error was 5.53 eV (8.9% of the mean size) in rev-vdW-DF2, 4.46 (7.1%) in r²SCAN+rVV10, 5.67 (9.1%) in optB88-vdW and 4.88 (7.8%) in RPBE. So rev-vdW-DF2 missed our pass mark (the same).", "Against 15 barriers of small molecules on Ru, Rh, Ir and NiAl, derived from measurements (three are those of functionals that match molecular beams, one of them RPBE), the mean absolute error was 0.41 eV (46% of the mean size) in rev-vdW-DF2, 0.50 (55%) in r²SCAN+rVV10, 0.35 (39%) in optB88-vdW and 0.16 (18%) in RPBE. On average rev-vdW-DF2 put the 7 from the gas 0.56 eV (77%) too low, the 5 splittings on the surface 0.29 eV (31%) too low and the 3 recombinations 0.28 eV (22%) too high. In rev-vdW-DF2, 29 differences between them of over 0.2 eV (0.87 on average) were 58% off, and 86% had the right sign. So rev-vdW-DF2 missed our pass mark (0.2 eV and 25%, with differences under 50% off and 85% right in sign). RPBE met it. Trends between faces are barely tested. No measured case had a halogen, a precursor or a large ligand, or was on Mo or a silicide.", "Against 9 binding energies of H, O and small molecules on Ru, Rh and Ir, derived from measurements, the mean absolute error was 0.33 eV (29% of the mean size) in rev-vdW-DF2, 0.49 (43%) in r²SCAN+rVV10, 0.33 (29%) in optB88-vdW and 0.29 (25%) in RPBE. In rev-vdW-DF2, all of them were too strong. RPBE's error is mostly that of NH₃ and two alkanes, which it binds too weakly or not at all. In rev-vdW-DF2, 7 differences between them of over 0.2 eV (0.61 on average) were 25% off, and 100% had the right sign. So rev-vdW-DF2 missed our pass mark (0.2 eV and 25%, with differences under 50% off and 85% right in sign). Trends between faces are barely tested. No measured case had a halogen, a precursor or a large ligand, or was on Mo or a compound."], "this_network": {"fragments": 66, "steps": {"with a saddle": 95, "with no saddle on their lowest proposed path": 6}, "layers": 15}, "how_steps_are_given": "Each functional's list is the reaction energy and the barrier (electronic, in eV), and log10 of the rate constant per second at 200, 300 and 400 °C. All are for the bare face, and count from reactants that lie apart, so crowding changes them. A rate is the constant times each reactant's coverage, and a landing's is for one site at its dose's pressure. The bonds and the prefactor are rev-vdW-DF2's, and the prefactor goes with the electronic barrier at 300 °C. The lists of fastest steps rank only scissions, chosen transfers and desorption, and not additions or most other reverse steps, which may be faster.", "cycle": {"simulation": "rev-vdW-DF2's at 400 °C", "outcome": "no growth of Ti5Si3, with solid SiO2 favoured", "route": "A closed route for one unit of film, which doesn't run at any useful rate. It's pieced together from the commonest steps in any of that simulation's cycles, with a preference for taking up a co-reactant and for ordinary by-products.", "net": {"reaction": "5 Ti(CH3CH(CH3)O)4(g) + 3 Si2H6(g) → Ti5Si3(s) + 20 CH3C(CH3)O(g) + 13 H2(g) + 3 SiH4(g)", "electronic energy, and free energy at 200, 300 and 400 °C with each gas at 1 bar, in eV": {"rev-vdW-DF2": [28.99, 5.28, 1.1, -3.07], "r²SCAN+rVV10": [31.69, 7.97, 3.8, -0.37], "optB88-vdW": [30.55, 6.84, 2.66, -1.51], "RPBE": [23.39, -0.33, -4.5, -8.67]}, "agreement": "The functionals disagree on the sign at 300 °C, where they differ by up to 8.30 eV, or 275% of its mean size.", "by_other_methods": {"about": "Enthalpy at 298 K, partly from measurement. The gases and the solid's free atoms are in each method, in Gaussians, with rev-vdW-DF2's vibrations. The atoms condense by their elements' measured enthalpies of sublimation (CRC Handbook, 2000), and a compound forms from its elements in rev-vdW-DF2. It has no spin–orbit coupling, whose lowering of a heavy atom would put deposition further downhill. No rate or simulation uses it. Against the tabulated enthalpies of 12 reductions of gaseous halides and oxides by H₂, the mean absolute error was 0.46 eV (20% of the mean size) in ωB97M-V, 0.55 (23%) in ωB97M(2) and 0.35 (15%) in CCSD(T). So ωB97M-V missed our pass mark (0.5 eV and 15%). On the 26 reactions by which the slabs' methods were checked, the mean absolute error was 0.72 eV (21% of the mean size) in ωB97M-V, 0.85 (25%) in ωB97M(2) and 0.32 (9.4%) in CCSD(T). On the 3 that burn ligands, the mean absolute error was 1.68 eV (2.7% of the mean size) in ωB97M-V, 1.68 (2.7%) in ωB97M(2) and 0.32 (2.1%) in CCSD(T) (on the 1 that gave a value). No scored case had Rh or Ir.", "enthalpy_at_25_°C_eV": {"ωB97M-V": 22.8, "ωB97M(2)": 24.83}}}, "doses": [{"dose": "Ti(CH3CH(CH3)O)4", "sum": "5 Ti(CH3CH(CH3)O)4(g) + 3 Si* → Ti5Si3(s) + 20 CH3C(CH3)O(g) + 20 H*", "steps": [{"step": "Ti(CH3CH(CH3)O)4(g) → Ti(CH3CH(CH3)O)4*", "times": "5", "rev-vdW-DF2": [-3.74, 0.0, 3.7, 3.6, 3.6], "r²SCAN+rVV10": [-4.08, 0.0, 3.7, 3.6, 3.6], "optB88-vdW": [-3.95, 0.0, 3.7, 3.6, 3.6], "RPBE": [-0.95, 0.0, 3.3, 1.8, 0.7]}, {"step": "Ti(CH3CH(CH3)O)4* → Ti(CH3CH(CH3)O)3(CH3C(CH3)O)* + H*", "times": "5", "rev-vdW-DF2": [-0.53, 0.57, 8.6, 9.4, 9.9], "r²SCAN+rVV10": [-0.54, 0.69, 7.4, 8.3, 9.0], "optB88-vdW": [-0.51, 0.63, 8.0, 8.9, 9.5], "RPBE": [0.04, 1.09, 3.1, 4.8, 6.0], "bonds_at_the_saddle": "C–H 1.55 Å", "log10_prefactor": 14.4}, {"step": "Ti(CH3CH(CH3)O)3(CH3C(CH3)O)* → Ti(CH3CH(CH3)O)3* + CH3C(CH3)O*", "times": "5", "rev-vdW-DF2": [-1.63, 0.25, 11.4, 11.8, 12.1], "r²SCAN+rVV10": [-1.64, 0.32, 10.7, 11.2, 11.6], "optB88-vdW": [-1.49, 0.3, 10.9, 11.4, 11.8], "RPBE": [-1.7, 0.09, 13.0, 13.1, 13.1], "bonds_at_the_saddle": "Ti–O 2.27 Å", "log10_prefactor": 14.1}, {"step": "Ti(CH3CH(CH3)O)3* → Ti(CH3CH(CH3)O)2* + CH3CH(CH3)O*", "times": "5", "rev-vdW-DF2": [-0.69, 0.58, 7.4, 8.4, 9.1], "r²SCAN+rVV10": [-0.7, 0.66, 6.6, 7.7, 8.5], "optB88-vdW": [-0.58, 0.62, 6.9, 8.0, 8.8], "RPBE": [-0.55, 0.53, 7.9, 8.9, 9.5], "bonds_at_the_saddle": "Ti–O 3.73 Å", "log10_prefactor": 13.5}, {"step": "Ti(CH3CH(CH3)O)2* → Ti(CH3CH(CH3)O)(CH3C(CH3)O)* + H*", "times": "5", "rev-vdW-DF2": [-1.14, 0.33, 10.8, 11.1, 11.4], "r²SCAN+rVV10": [-1.26, 0.35, 10.5, 10.9, 11.2], "optB88-vdW": [-1.04, 0.39, 10.1, 10.5, 10.9], "RPBE": [-0.55, 0.63, 7.5, 8.4, 9.1], "bonds_at_the_saddle": "C–H 1.50 Å", "log10_prefactor": 14.0}, {"step": "Ti(CH3CH(CH3)O)(CH3C(CH3)O)* → Ti(CH3CH(CH3)O)* + CH3C(CH3)O*", "times": "5", "rev-vdW-DF2": [0.14, 0.5, 7.3, 8.2, 8.8], "r²SCAN+rVV10": [0.21, 0.54, 6.8, 7.8, 8.5], "optB88-vdW": [0.12, 0.52, 7.0, 8.0, 8.6], "RPBE": [-0.05, 0.52, 7.0, 8.0, 8.7], "bonds_at_the_saddle": "Ti–O 2.85 Å", "log10_prefactor": 12.6}, {"step": "Ti(CH3CH(CH3)O)* → Ti(CH3C(CH3)O)* + H*", "times": "10", "rev-vdW-DF2": [-1.04, 0.34, 10.6, 11.0, 11.3], "r²SCAN+rVV10": [-1.07, 0.41, 9.9, 10.4, 10.7], "optB88-vdW": [-0.94, 0.4, 10.0, 10.5, 10.8], "RPBE": [-0.48, 0.6, 7.8, 8.7, 9.3], "bonds_at_the_saddle": "C–H 1.50 Å", "log10_prefactor": 14.0}, {"step": "Ti(CH3C(CH3)O)* → Ti* + CH3C(CH3)O*", "times": "10", "rev-vdW-DF2": [0.06, 0.53, 6.7, 7.7, 8.4], "r²SCAN+rVV10": [0.1, 0.59, 6.0, 7.1, 7.9], "optB88-vdW": [0.02, 0.56, 6.3, 7.4, 8.1], "RPBE": [-0.08, 0.63, 5.6, 6.8, 7.6], "bonds_at_the_saddle": "Ti–O 3.75 Å", "log10_prefactor": 12.3}, {"step": "Ti* + CH3CH(CH3)O* → Ti(CH3CH(CH3)O)*", "times": "5", "rev-vdW-DF2": [0.49, 1.18, 0.1, 2.2, 3.7], "r²SCAN+rVV10": [0.48, 1.2, -0.2, 2.0, 3.5], "optB88-vdW": [0.47, 1.16, 0.2, 2.4, 3.9], "RPBE": [0.13, 0.94, 2.6, 4.3, 5.5], "bonds_at_the_saddle": "Ti–O 3.36 Å", "log10_prefactor": 12.6}, {"step": "CH3C(CH3)O* → CH3C(CH3)O(g)", "times": "20", "rev-vdW-DF2": [2.72, 2.72, -10.3, -5.3, -1.9], "r²SCAN+rVV10": [2.88, 2.88, -12.0, -6.7, -3.1], "optB88-vdW": [2.76, 2.76, -10.6, -5.6, -2.1], "RPBE": [1.5, 1.5, 2.8, 5.4, 7.3], "log10_prefactor": 18.6}, {"step": "Ti* → Ti(s)", "times": "5", "reaction_energy_eV": {"rev-vdW-DF2": 0.0, "r²SCAN+rVV10": -0.03, "optB88-vdW": -0.03, "RPBE": 0.03}}, {"step": "Ti(s) + Si* → TiSi(s)", "times": "5", "reaction_energy_eV": {"rev-vdW-DF2": -1.29, "r²SCAN+rVV10": -1.45, "optB88-vdW": -1.22, "RPBE": -1.39}}, {"step": "5/2 TiSi(s) → 1/2 Ti5Si3(s) + Si*", "times": "2", "reaction_energy_eV": {"rev-vdW-DF2": 0.51, "r²SCAN+rVV10": 0.6, "optB88-vdW": 0.47, "RPBE": 0.6}}]}, {"dose": "Si2H6", "sum": "3 Si2H6(g) + 20 H* → 13 H2(g) + 3 SiH4(g) + 3 Si*", "steps": [{"step": "Si2H6(g) → Si2H6*", "times": "3", "rev-vdW-DF2": [-2.52, 0.0, 5.0, 5.0, 4.9], "r²SCAN+rVV10": [-2.66, 0.0, 5.0, 5.0, 4.9], "optB88-vdW": [-2.42, 0.0, 5.0, 5.0, 4.9], "RPBE": [-1.68, 0.0, 5.0, 5.0, 4.9]}, {"step": "Si2H6* → SiH3SiH2* + H*, with no saddle by assumption", "times": "3", "note": "Many starts of Si2H6* fell apart as they relaxed on the learned potential PET-MAD, so the simulation lets it split and rejoin with no saddle, beside any path that has one. DFT didn't test that.", "reaction_energy_eV": {"rev-vdW-DF2": -1.43, "r²SCAN+rVV10": -1.51, "optB88-vdW": -1.38, "RPBE": -1.13}}, {"step": "SiH3SiH2* → SiH2* + SiH3*", "times": "3", "rev-vdW-DF2": [-1.0, 0.58, 7.2, 8.2, 8.9], "r²SCAN+rVV10": [-1.01, 0.65, 6.4, 7.6, 8.4], "optB88-vdW": [-0.93, 0.6, 7.0, 8.0, 8.8], "RPBE": [-0.76, 0.66, 6.3, 7.5, 8.3], "bonds_at_the_saddle": "Si–Si 4.28 Å", "log10_prefactor": 13.3}, {"step": "SiH2* → SiH* + H*", "times": "3", "rev-vdW-DF2": [-0.86, 0.38, 9.8, 10.5, 10.9], "r²SCAN+rVV10": [-0.9, 0.35, 10.1, 10.7, 11.1], "optB88-vdW": [-0.84, 0.41, 9.5, 10.2, 10.7], "RPBE": [-0.8, 0.33, 10.3, 10.9, 11.3], "bonds_at_the_saddle": "Si–H 2.12 Å", "log10_prefactor": 13.8}, {"step": "SiH* → Si* + H*", "times": "3", "rev-vdW-DF2": [-0.9, 0.25, 10.6, 11.0, 11.3], "r²SCAN+rVV10": [-0.99, 0.23, 10.7, 11.1, 11.4], "optB88-vdW": [-0.88, 0.27, 10.3, 10.7, 11.1], "RPBE": [-0.83, 0.26, 10.5, 10.9, 11.2], "bonds_at_the_saddle": "Si–H 2.11 Å", "log10_prefactor": 13.2}, {"step": "SiH3* + H* → SiH4*, with no saddle by assumption", "times": "3", "note": "Many starts of SiH4* fell apart as they relaxed on the learned potential PET-MAD, so the simulation lets it split and rejoin with no saddle, beside any path that has one. DFT didn't test that.", "reaction_energy_eV": {"rev-vdW-DF2": 1.04, "r²SCAN+rVV10": 1.08, "optB88-vdW": 1.04, "RPBE": 0.99}}, {"step": "SiH4* → SiH4(g)", "times": "3", "rev-vdW-DF2": [2.4, 2.4, -8.9, -4.5, -1.4], "r²SCAN+rVV10": [2.57, 2.57, -10.7, -6.0, -2.7], "optB88-vdW": [2.27, 2.27, -7.5, -3.3, -0.4], "RPBE": [1.66, 1.66, -0.9, 2.1, 4.2], "log10_prefactor": 16.6}, {"step": "2 H* → H2*", "times": "13", "rev-vdW-DF2": [2.3, 2.41, -12.1, -7.6, -4.4], "r²SCAN+rVV10": [2.49, 2.59, -14.1, -9.2, -5.8], "optB88-vdW": [2.28, 2.4, -12.1, -7.5, -4.4], "RPBE": [2.16, 2.29, -10.9, -6.5, -3.5], "bonds_at_the_saddle": "H–H 0.84 Å", "log10_prefactor": 13.6}, {"step": "H2* → H2(g)", "times": "13", "rev-vdW-DF2": [0.38, 0.38, 10.9, 11.4, 11.8], "r²SCAN+rVV10": [0.42, 0.42, 10.5, 11.1, 11.5], "optB88-vdW": [0.36, 0.36, 11.2, 11.7, 12.0], "RPBE": [0.17, 0.17, 13.0, 13.1, 13.1], "log10_prefactor": 14.8}]}]}, "competing_reactions": {"fastest_steps_of_each_reactant_and_ligand": {"Ti(CH3CH(CH3)O)4*": [{"step": "Ti(CH3CH(CH3)O)4* → Ti(CH3CH(CH3)O)3* + CH3CH(CH3)O*", "rev-vdW-DF2": [-1.67, 0.38, 9.2, 9.9, 10.3], "r²SCAN+rVV10": [-1.68, 0.45, 8.5, 9.3, 9.8], "optB88-vdW": [-1.54, 0.37, 9.3, 9.9, 10.4], "RPBE": [-1.23, 0.66, 6.2, 7.4, 8.2], "bonds_at_the_saddle": "Ti–O 2.50 Å", "log10_prefactor": 13.2}, {"step": "Ti(CH3CH(CH3)O)4* → Ti(CH3CH(CH3)O)3(CH3C(CH3)O)* + H*", "values": "as above"}, {"step": "Ti(CH3CH(CH3)O)4* → Ti(CH3CH(CH2)O)(CH3CH(CH3)O)3* + H*", "rev-vdW-DF2": [-1.28, 0.82, 5.7, 6.9, 7.7], "r²SCAN+rVV10": [-1.31, 0.89, 4.8, 6.2, 7.1], "optB88-vdW": [-1.2, 0.88, 4.9, 6.2, 7.2], "RPBE": [-0.53, 1.31, 0.4, 2.5, 4.0], "bonds_at_the_saddle": "C–H 1.41 Å", "log10_prefactor": 14.0}, {"step": "Ti(CH3CH(CH3)O)4* → Ti(CH3CH(CH3)O)4(g)", "rev-vdW-DF2": [3.74, 3.74, -16.3, -9.5, -4.8], "r²SCAN+rVV10": [4.08, 4.08, -20.0, -12.6, -7.4], "optB88-vdW": [3.95, 3.95, -18.6, -11.4, -6.4], "RPBE": [0.95, 0.95, 13.0, 13.1, 13.1], "log10_prefactor": 23.3}], "Si2H6*": [{"step": "Si2H6* → SiH3SiH2* + H*, with no saddle by assumption", "values": "as above"}, {"step": "Si2H6* → 2 SiH3*", "note": "Its lowest proposed path had no saddle. Any further barrier is the height of a pose on that path over the lowest one.", "rev-vdW-DF2": [-1.79, 0.0, 11.9, 11.8, 11.7], "r²SCAN+rVV10": [-1.86, 0.0, 11.6, 11.5, 11.4], "optB88-vdW": [-1.7, 0.01, 10.9, 10.9, 11.0], "RPBE": [-1.4, 0.29, 7.8, 8.4, 8.8], "log10_prefactor": 11.8}, {"step": "Si2H6* → SiH3SiH2* + H*", "rev-vdW-DF2": [-1.43, 0.27, 10.4, 10.9, 11.2], "r²SCAN+rVV10": [-1.51, 0.29, 10.1, 10.7, 11.0], "optB88-vdW": [-1.38, 0.29, 10.2, 10.7, 11.0], "RPBE": [-1.13, 0.31, 9.9, 10.5, 10.9], "bonds_at_the_saddle": "Si–H 1.96 Å", "log10_prefactor": 13.2}, {"step": "Si2H6* → Si2H6(g)", "rev-vdW-DF2": [2.52, 2.52, -10.0, -5.3, -2.1], "r²SCAN+rVV10": [2.66, 2.66, -11.4, -6.5, -3.1], "optB88-vdW": [2.42, 2.42, -8.9, -4.4, -1.3], "RPBE": [1.68, 1.68, -1.0, 2.1, 4.2], "log10_prefactor": 16.9}], "CH3CH(CH3)O*": [{"step": "CH3CH(CH3)O* → CH3CHCH3* + O*", "rev-vdW-DF2": [-2.36, 0.7, 7.4, 8.6, 9.4], "r²SCAN+rVV10": [-2.42, 0.84, 6.0, 7.4, 8.4], "optB88-vdW": [-2.32, 0.67, 7.8, 8.9, 9.7], "RPBE": [-1.71, 0.61, 8.3, 9.4, 10.1], "bonds_at_the_saddle": "C–O 2.06 Å", "log10_prefactor": 14.7}, {"step": "CH3CH(CH3)O* → CH3CH(CH2)O* + H*", "note": "In DFT further bonds parted beyond its top.", "rev-vdW-DF2": [-0.63, 1.0, 3.1, 4.7, 5.8], "r²SCAN+rVV10": [-0.67, 1.06, 2.5, 4.2, 5.4], "optB88-vdW": [-0.56, 1.05, 2.6, 4.3, 5.5], "RPBE": [-0.36, 1.14, 1.7, 3.5, 4.8], "bonds_at_the_saddle": "C–H 1.68 Å", "log10_prefactor": 13.5}, {"step": "CH3CH(CH3)O* → CH3C(CH3)O* + H*", "rev-vdW-DF2": [-0.48, 1.05, 2.9, 4.5, 5.7], "r²SCAN+rVV10": [-0.49, 1.13, 1.9, 3.8, 5.1], "optB88-vdW": [-0.45, 1.12, 2.1, 3.9, 5.2], "RPBE": [-0.42, 1.12, 2.1, 3.9, 5.2], "bonds_at_the_saddle": "C–H 1.74 Å", "log10_prefactor": 13.7}]}, "the_precursor_alone": {"about": "One dose and purge of the precursor on the clean face at 400 °C, in rev-vdW-DF2's simulation.", "gases_given_off_less_taken_up_per_nm2": {"CH3CHCH2(g)": 4.2, "H2(g)": 4.0, "CH3C(CH3)O(g)": 3.3, "Ti(CH3CH(CH3)O)4(g)": -2.0, "CH3CH2CH3(g)": 0.059}, "left_on_each_nm2": {"O*": 4.7, "H*": 2.1, "Ti*": 1.9, "CHCC*": 0.47}, "one_of_its_routes": "Ti(CH3CH(CH3)O)4(g) → Ti* + 2 CH3C(CH3)O(g) + 2 CH3CHCH2(g) + 2 H2(g) + 2 O*", "steps": [{"step": "Ti(CH3CH(CH3)O)4(g) → Ti(CH3CH(CH3)O)4*", "values": "as above"}, {"step": "Ti(CH3CH(CH3)O)4* → Ti(CH3CH(CH3)O)3* + CH3CH(CH3)O*", "values": "as above"}, {"step": "Ti(CH3CH(CH3)O)3* → Ti(CH3CH(CH3)O)2* + CH3CH(CH3)O*", "values": "as above"}, {"step": "Ti(CH3CH(CH3)O)2* → Ti(CH3CH(CH3)O)(CH3C(CH3)O)* + H*", "values": "as above"}, {"step": "Ti(CH3CH(CH3)O)(CH3C(CH3)O)* → Ti(CH3CH(CH3)O)* + CH3C(CH3)O*", "values": "as above"}, {"step": "Ti(CH3CH(CH3)O)* → Ti(CH3C(CH3)O)* + H*", "values": "as above"}, {"step": "Ti(CH3C(CH3)O)* → Ti* + CH3C(CH3)O*", "values": "as above"}, {"step": "CH3CH(CH3)O* → CH3CHCH3* + O*", "times": "2", "values": "as above"}, {"step": "CH3C(CH3)O* → CH3C(CH3)O(g)", "times": "2", "values": "as above"}, {"step": "CH3CHCH3* → CH3CHCH2* + H*", "times": "2", "rev-vdW-DF2": [-0.8, 0.82, 5.5, 6.8, 7.7], "r²SCAN+rVV10": [-0.83, 0.87, 5.0, 6.4, 7.3], "optB88-vdW": [-0.83, 0.86, 5.1, 6.4, 7.4], "RPBE": [-0.82, 0.89, 4.7, 6.1, 7.1], "bonds_at_the_saddle": "C–H 1.73 Å", "log10_prefactor": 14.0}, {"step": "CH3CHCH2* → CH3CHCH2(g)", "times": "2", "rev-vdW-DF2": [1.87, 1.87, -2.1, 1.3, 3.7], "r²SCAN+rVV10": [2.01, 2.01, -3.6, 0.1, 2.6], "optB88-vdW": [1.81, 1.81, -1.5, 1.8, 4.1], "RPBE": [0.86, 0.86, 8.6, 10.1, 11.2], "log10_prefactor": 17.7}, {"step": "2 H* → H2*", "times": "2", "values": "as above"}, {"step": "H2* → H2(g)", "times": "2", "values": "as above"}]}, "by_thermodynamics": {"about": "Each reactant's most favourable overall reaction by itself or with the film, whatever its rate, among the calculated solids and this network's gases, by rev-vdW-DF2's free energy at 300 °C.", "Ti(CH3CH(CH3)O)4": {"reaction": "116/5 Ti5Si3(s) + Ti(CH3CH(CH3)O)4(g) → 87/5 Ti5Si4(s) + 14 TiH2(s) + 12 TiC(s) + 4 TiO(s)", "electronic energy, and free energy at 200, 300 and 400 °C with each gas at 1 bar, in eV": {"rev-vdW-DF2": [-30.49, -29.0, -28.2, -27.38], "r²SCAN+rVV10": [-31.52, -30.03, -29.23, -28.42], "optB88-vdW": [-32.21, -30.71, -29.92, -29.1], "RPBE": [-17.06, -15.57, -14.77, -13.95]}, "agreement": "The functionals agree on the sign at 300 °C, where they differ by up to 15.15 eV, or 59% of its mean size."}, "Si2H6": {"reaction": "22/5 Ti5Si3(s) + Si2H6(g) → 19/5 Ti5Si4(s) + 3 TiH2(s)", "electronic energy, and free energy at 200, 300 and 400 °C with each gas at 1 bar, in eV": {"rev-vdW-DF2": [-5.29, -3.89, -3.62, -3.34], "r²SCAN+rVV10": [-5.41, -4.01, -3.74, -3.46], "optB88-vdW": [-5.2, -3.79, -3.52, -3.24], "RPBE": [-3.44, -2.04, -1.76, -1.49]}, "agreement": "The functionals agree on the sign at 300 °C, where they differ by up to 1.98 eV, or 63% of its mean size."}}, "decomposition_in_the_gas": {"method": "Single points in Gaussian bases in our DFT code, on PBE0-D3(BJ) structures, for the single steps that a search with the learned potential OrbMol-v2 found likeliest. Saddles have transition-state theory's rates, and bonds that break without one a ceiling, from rejoining at every collision. The rates are for 10 Pa of the vapour in 100 Pa of N2, and are forward ones alone, so less is lost where the products rejoin. Surfaces, chains and routes of several steps aren't counted, and can be far faster. Against 5 measured rates of silanes' and aluminium alkyls' eliminations at high pressure, the rates were off by a mean factor of 18.1 in ωB97M-V, 19.8 in PBE0-D3(BJ) and 86.0 in r²SCAN-D4. As free-energy barriers, in ωB97M-V, 8 differences between them of over 0.2 eV (0.68 on average) were 29% off, and 100% had the right sign. So ωB97M-V missed our pass mark (tenfold, with differences under 50% off and 85% right in sign). No transition metal's rate was checked, nor the slowing at low pressure. These rates aren't in the simulation.", "Ti(CH3CH(CH3)O)4": {"fastest_at_400_°C": "Ti(CH3CH(CH3)O)4 → TiH(CH3CH(CH3)O)3 + CH3C(CH3)O", "log10 of the calculated channels' forward rate per second at 200, 300 and 400 °C": {"ωB97M-V": [-7.2, -3.5, -0.9], "PBE0-D3(BJ)": [-8.4, -4.5, -1.8], "r²SCAN-D4": [-7.6, -3.8, -1.2], "ωB97M(2)": [-7.8, -4.0, -1.3]}}, "Si2H6": {"fastest_at_400_°C": "Si2H6 → SiH4 + SiH2", "doubts": ["Some of these results are doubtful; see the notes after them."], "log10 of the calculated channels' forward rate per second at 200, 300 and 400 °C": {"ωB97M-V": [-7.6, -3.8, -1.2], "PBE0-D3(BJ)": [-9.8, -5.4, -2.5], "r²SCAN-D4": [-9.9, -5.5, -2.6], "ωB97M(2)": [-8.0, -4.1, -1.5], "CCSD(T)": [-8.0, -4.1, -1.5]}, "notes_on_the_results": {"doubts": ["This molecule is one of the check's. At 327 °C and high pressure, ωB97M-V's rate for single molecules is 25 times too fast."]}}}}, "simulated_growth": {"about": "Simulated every 25 °C. Growth is the metal's atoms a nm² in the last cycle, and counts from 0.15. It's unlimited, as in chemical vapour deposition, if it's over 30 or if a dose of the precursor by itself still deposits over a quarter as much after 200 to 1,900 s of it, on the shared steps, which lack any traps or routes that this cycle's add. That deposit may then still be changing, by tenfold or more. What one reactant deposits otherwise is named at about that share, and etching is a net loss of the metal. Such rates assume an endless supply of gas. Self-limited growth needn't be saturated, since the cycle may clear the residues that stop a reactant by itself. A window is where growth is self-limited, the metal's share of the deposit is within 9 at.% of the film's, the precursor doesn't go on depositing with its residues, and no foreign solid is named. One is named only if it's favoured at the end of every dose (in unlimited growth, of the precursor's), among the elements and the incomplete set of compounds, nearly all binary, that were calculated. The face also has to hold over one atom a nm² of each of its foreign elements, even if only in whole ligands, so a solid may be favoured within a window too. Of several, the one that gains most for each of its atoms is named, though another may be more stable. All four functionals put every checked deposition from a halide, a carbonyl or RuO4 too far uphill, by about half of its enthalpy's mean size, so a lack of growth, or etching, may be false even where they agree.", "doubt": "The precursor's carbon has no sink in the model's main runs, so any that stays shuts the face, and limits the growth by assumption. A lack of deposition by the precursor alone, or a window's upper end, is therefore no sign that it's stable. In the other limit, if its carbon can also become graphite with no barrier, which may be too easy, the precursor alone still stops up to 650 °C in rev-vdW-DF2. Other residues, or fragments that don't reach bare C, can still shut the face, so that is no sign of stability either.", "rev-vdW-DF2": {"outcomes": {"50 to 100 °C": "no growth of Ti5Si3, with solid TiO favoured", "125 to 150 °C": "no growth of Ti5Si3", "175 to 450 °C": "no growth of Ti5Si3, with solid SiO2 favoured", "475 to 650 °C": "no growth of Ti5Si3, with solid SiC favoured"}, "°C": [100, 150, 200, 250, 300, 350, 400], "Ti in a cycle": [0, 0, 0, 0, 0, 0, 0], "Si in a cycle": [0, 0, 0, 0, 0, 0, 0], "Ti from the precursor alone, with no sink for its carbon": [0, 0, 0, 0, 0, 0, 0], "Ti from the precursor alone, if its residues can form solids, and its carbon graphite, with no barrier": [0, 0, 0.013, 0, 0.016, 0.025, 0.014], "C left in broken ligands by its first dose": [6.3, 4.7, 4.3, 1.5, 1.4, 1.4, 1.4], "at_400_°C_where_the_cycles_give_no_growth": {"left_on_each_nm2": {"Si*": 17, "O*": 5.4, "H*": 2.1, "CHCC*": 0.47}, "most_limiting_step": "The face is still slowly filling with O, of which the doses remove less than they bring."}}, "r²SCAN+rVV10": {"outcomes": {"50 to 150 °C": "no growth of Ti5Si3, with solid Ti2O3 favoured", "175 to 500 °C": "no growth of Ti5Si3, with solid SiO2 favoured", "525 to 650 °C": "no growth of Ti5Si3, with solid SiC favoured"}, "°C": [100, 150, 200, 250, 300, 350, 400], "Ti in a cycle": [0, 0, 0, 0, 0, 0, 0], "Si in a cycle": [0, 0.0096, 0.0053, 0, 0, 0, 0], "Ti from the precursor alone, with no sink for its carbon": [0, 0, 0, 0, 0, 0, 0], "Ti from the precursor alone, if its residues can form solids, and its carbon graphite, with no barrier": [0, 0, 0, 0.027, 0.0097, 0.022, 0.029], "C left in broken ligands by its first dose": [5.6, 4.7, 4.7, 1.5, 1.4, 1.4], "at_400_°C_where_the_cycles_give_no_growth": {"left_on_each_nm2": {"Si*": 17, "O*": 5.8, "H*": 2.1, "CHCC*": 0.46}, "most_limiting_step": "The face is still slowly filling with O, of which the doses remove less than they bring."}}, "optB88-vdW": {"outcomes": {"50 to 100 °C": "no growth of Ti5Si3, with solid TiO favoured", "125 °C": "no growth of Ti5Si3, with solid Ti2O3 favoured", "150 to 375 °C": "no growth of Ti5Si3, with solid SiO2 favoured", "400 to 650 °C": "no growth of Ti5Si3, with solid SiC favoured"}, "°C": [100, 150, 200, 250, 300, 350, 400], "Ti in a cycle": [0, 0, 0, 0, 0, 0, 0], "Si in a cycle": [0, 0, 0, 0, 0, 0, 0], "Ti from the precursor alone, with no sink for its carbon": [0, 0, 0, 0, 0, 0, 0], "Ti from the precursor alone, if its residues can form solids, and its carbon graphite, with no barrier": [0, 0, 0.025, 0, 0.023, 0.015, 0.023], "C left in broken ligands by its first dose": [5.5, 4.5, 3.8, 1.3, 1.4, 1.4, 1.3], "at_400_°C_where_the_cycles_give_no_growth": {"left_on_each_nm2": {"Si*": 17, "O*": 5.8, "H*": 2.1, "CHCC*": 0.44}, "most_limiting_step": "The face is still slowly filling with O, of which the doses remove less than they bring."}}, "RPBE": {"outcomes": {"50 to 650 °C": "no growth of Ti5Si3"}, "°C": [100, 150, 200, 250, 300, 350, 400], "Ti in a cycle": [0, 0, 0, 0, 0, 0, 0], "Si in a cycle": [0, 0, 0, 0, 0, 0, 0], "Ti from the precursor alone, with no sink for its carbon": [0, 0, 0, 0, 0, 0, 0], "Ti from the precursor alone, if its residues can form solids, and its carbon graphite, with no barrier": [0, 0, 0, 0, 0, 0, 0], "still_changing_in_the_last_cycle": "50 and 250 °C", "C left in broken ligands by its first dose": [0.27, 0, 0, 0, 0, 0, 0], "at_400_°C_where_the_cycles_give_no_growth": {"left_on_each_nm2": {"Si*": 17, "H*": 2.1, "O*": 0.31}}}, "rev-vdW-DF2, if every adsorbate crowds every other": {"50 °C": "no growth of Ti5Si3, with solid TiH2 favoured", "75 to 125 °C": "no growth of Ti5Si3, with solid TiO favoured", "150 °C": "no growth of Ti5Si3", "175 °C": "no growth of Ti5Si3, with solid SiO2 favoured", "200 °C": "no growth of Ti5Si3", "225 to 650 °C": "no growth of Ti5Si3, with solid SiO2 favoured"}}, "one_simulated_cycle": {"about": "Cycle 100 of rev-vdW-DF2's simulation at 400 °C, on each nm². Only the largest amounts are given.", "doses": [{"dose": "Ti(CH3CH(CH3)O)4", "gases_given_off_less_taken_up": {}, "left_after_its_purge": {"Si*": 17, "O*": 5.4, "H*": 2.1, "CHCC*": 0.47}, "change_in_solids": {}}, {"dose": "Si2H6", "gases_given_off_less_taken_up": {}, "left_after_its_purge": {"Si*": 17, "O*": 5.4, "H*": 2.1, "CHCC*": 0.47}, "change_in_solids": {}}]}, "simulated_window_up_to_400_°C": {"rev-vdW-DF2": "none", "r²SCAN+rVV10": "none", "optB88-vdW": "none", "RPBE": "none", "agreement": "No functional has one.", "rev-vdW-DF2, if every adsorbate crowds every other": "none"}}